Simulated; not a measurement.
{"formula": "CoIrGaAl", "space_group": "P4mm", "property": "optical response and colour of a metal", "method": {"name": "r²SCAN", "program": "dft", "known_error": "In our tests on 21 metals, its reflectance near 633 nm missed the measured one by 4 percentage points in the median, but by 19 to 28 in copper, TiN and AuAl₂, and in an earlier test by 38 in VN."}, "notes": ["The spectrum is that of independent particles, without local fields or spin–orbit coupling. The free electrons' damping isn't calculated, but taken as 0.1 eV. The transitions between bands are smeared by 0.1 eV, and their lifetimes, which would smooth peaks and dips, are left out.", "A reflectance is a flat surface's at normal incidence, and the colour is that of its mirror reflection in daylight. They and ε are means over polarisations. The film is free-standing and has that mean ε, and the sunlight is AM1.5G. The sphere is far smaller than the wavelength, and a value for a range is a mean over photon energy.", "These are the figures of the magnetic order that is given, and can change much with that order. The plasma energy and colour can be far off if the moments are false.", "The lowest plasmon is taken as the first energy at which ε₁ rises through zero with an ε₂ under 2, or under 5 if that zero is sharp. The strongest peak of energy loss can lie far higher. Over 8 eV ε₁ often grazes zero, so the plasmon can be many eV wide, and another zero could have counted. Its energy hasn't been tested against measurement.", "The remaining notes are on the crystal's structure and ground state.", "r²SCAN puts the magnetic metals Cr, Fe and Co too low in energy beside many of their compounds, so one that has been made can seem unstable, most of all where that element is among its competing phases.", "r²SCAN can give a metal moments that are too large, or that the real one lacks, and can choose the wrong order."], "caution": "The crystal's structure or ground state is in some doubt; see the notes after the results.", "values": {"unscreened_plasma_energy_of_free_electrons_eV": 4.81, "least_unscreened_plasma_energy_over_polarisations_eV": 4.17, "polarisation_of_plasmon_and_onset": "across c", "lowest_plasmon_eV": 21.07, "interband_onset_eV": null, "reflectance_percent": {"450 nm": 40, "550 nm": 44, "633 nm": 47, "650 nm": 48}, "permittivity_at_633_nm": {"ε1": 1.9, "ε2": 15}, "interband_ε2": {"0.5 eV": 34, "0.75 eV": 27, "1 eV": 17, "1.25 eV": 18, "1.5 eV": 19, "2 eV": 14, "3 eV": 12, "5 eV": 7.9}, "colour_CIELAB": {"L*": 73, "a*": 0, "b*": 4, "C*": 4}, "sunlight_absorbed_by_an_opaque_piece_percent": 48, "daylight_through_a_10_nm_film_percent": 31, "width_of_hyperbolic_range_eV": 0.0, "absorption_of_a_small_sphere_in_water_um2_per_um3": {"400 to 700 nm": 16, "700 to 1350 nm": 7.1}, "mean_interband_ε2_from_800_to_2500_nm": 22}, "structure": {"cell": {"a": 2.945, "c": 5.806}, "sites": [["Co", "1a", 0, 0, 0], ["Ir", "1a", 0, 0, 0.4984], ["Ga", "1b", 0.5, 0.5, 0.7722], ["Al", "1b", 0.5, 0.5, 0.2374]], "relaxed_in": "r²SCAN", "starting_structure": "a calculated one from the Alexandria database"}, "ground_state": {"method": "r²SCAN", "program": "dft", "energy_above_hull_meV_per_atom": 51, "magnetic_order": "ferromagnetic", "kind_of_order_is_decided_in_this_method": false}, "notes_on_the_results": {"notes": ["The free electrons' plasma energy is 4.81 eV (5.1 across c and 4.2 along c). The plasmon is given for light polarised across c, where the crystal conducts best. That polarisation's ε₁ first rises through zero at 1.24 eV, but with an ε₂ of 18 that is too damped to count as a plasmon. The lowest zero that is sharp, or has little loss, is the plasmon at 21.07 eV.", "Up to 8 eV, the mean ε₂ of the transitions between bands has a local peak of 34 at 0.5 eV. For light polarised across c, the ε₂ of the transitions between bands is already over 1 at 0.3 eV, the lowest energy that is looked at, so no onset is given. A clear window, in which it stays under 1 just above the plasmon, is looked for only where the plasmon lies under 5 eV.", "At 633 nm, depending on the polarisation, it reflects 48% across c and 45% along c, a contrast of 2 points by the unrounded values.", "The absorption of a small sphere of it in water has no strong, clear peak between 0.5 and 5 eV, but rises to 40 μm² per μm³ by 5 eV. The sphere's plasmon needs ε₁ near −3.5 and a small ε₂.", "From 7.17 eV to 7.57 eV, ε₁ is negative for one polarisation and positive for another, and that is the widest of several such stretches. But to count as hyperbolic it has to be larger in size than ε₂ in both, and no such range is 0.05 eV wide. Within that stretch it comes nearest at 7.48 eV, where ε is 0.68 + 11i across c and −0.50 + 9.7i along c.", "The remaining notes are on the crystal's structure and ground state.", "The magnetic order is undecided, since the lowest states are too close to rank with confidence."]}, "run_times": {"this_property": ["r²SCAN single point with independent-particle optics (4 atoms, 4,096 k-points, 53 bands, k·p interpolation between the k-points, spin-polarised): 2.5 min on 4 vCPUs (AMD EPYC)."]}}